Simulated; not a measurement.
{"formula": "Zn4CrSe5", "space_group": "Cm", "property": "magnetic ground state among collinear orders", "method": {"name": "r²SCAN", "program": "dft", "known_error": "On metals of V to Ni other than oxides and halides in our tests, it told rightly whether a magnet has a net moment or is an antiferromagnet in 82 of 96, made strong magnets' net moments 14% too large on average, and gave moments to 13 of 22 that have no magnetic order. Its competing phases and elements may have used any of our builds. Put on one zero, their energies agreed within 0.13 meV per atom in nine of ten, but about one magnetic run in fifty ended in another state."}, "notes": ["The moments are spins alone, and a site's is that within a sphere whose radius is about 0.4 of its atom's shortest bond.", "A label such as Se2 counts that element's sites, in the structure's order.", "The polarisation is averaged over about 0.1 eV.", "Without a U, r²SCAN can turn an insulating sulfide or selenide with moments into a metal, as r²SCAN did GaV₄S₈ in our tests, though most such metals had no gap in HSE06 either.", "r²SCAN can give a metal moments that are too large, or that the real one lacks, and can choose the wrong order.", "r²SCAN puts the magnetic metals Cr, Fe and Co too low in energy beside many of their compounds, so this crystal's energy above the hull may be too high."], "caution": "Some of these results are doubtful; see the notes after them.", "values": {"magnetic_order": "ferromagnetic", "kind_of_order_is_decided_in_this_method": false, "net_moment_μB_per_formula_unit": 4.0, "magnetisation_T": 0.2, "site_moments_μB": {"Cr": 3.47, "Se2": -0.09}, "spin_polarisation_at_fermi_level_percent": 100, "whole_band_gap_of_the_insulating_spin_eV": 2.4, "list_of_orders": [{"order": "parallel spins", "energy_meV_per_magnetic_atom": 0}, {"order": "spins opposed in none of the Cr–Cr pairs at 3.98 Å, none at 6.98 Å and all at 9.10 Å", "energy_meV_per_magnetic_atom": 5.0}, {"order": "spins opposed in none of the Cr–Cr pairs at 3.98 Å, half at 6.98 Å and all at 9.10 Å", "energy_meV_per_magnetic_atom": 7.4}, {"order": "spins opposed in none of the Cr–Cr pairs at 3.98 Å, all at 6.98 Å and none at 9.10 Å", "energy_meV_per_magnetic_atom": 10.3}, {"order": "spins opposed in all of the Cr–Cr pairs at 3.98 Å, half at 6.98 Å and half at 9.10 Å", "energy_meV_per_magnetic_atom": 151}]}, "structure": {"cell": {"a": 13.38, "b": 3.983, "c": 9.829, "beta": 118.34}, "sites": [["Zn", "2a", 0, 0, 0], ["Zn", "2a", 0.2023, 0, 0.795], ["Zn", "2a", 0.4067, 0, 0.6039], ["Zn", "2a", 0.6112, 0, 0.4024], ["Cr", "2a", 0.8033, 0, 0.1929], ["Se", "2a", 0.0104, 0, 0.2553], ["Se", "2a", 0.1969, 0, 0.0423], ["Se", "2a", 0.4018, 0, 0.8508], ["Se", "2a", 0.604, 0, 0.6482], ["Se", "2a", 0.8094, 0, 0.4543]], "relaxed_in": "r²SCAN", "starting_structure": "a guess, made by putting other elements into another crystal's structure, and relaxing or resizing it with learned potentials"}, "ground_state": {"method": "r²SCAN", "program": "dft", "energy_above_hull_meV_per_atom": 74}, "notes_on_the_results": {"notes": ["By their coarse meshes of k-points, the list's energies can be several meV off.", "The magnetic order is undecided, since the lowest states are too close to rank with confidence. One of them has opposed spins and no net moment, and the values are for another.", "This is the lowest state found from six collinear starts. The list's distances and energies, per Cr, are from rougher runs with fewer k-points, on the structure relaxed from parallel spins. With the full k-points, and relaxed only where that promised a gain, the best other state lies 3.9 meV per Cr higher. The list leaves out further states, from +12.1 up.", "It is a half-metal, with its gap in the minority spin."]}}